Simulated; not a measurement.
{"formula": "K2ZnCl4", "space_group": "Pna2_1", "property": "spin–orbit splittings at the band edges", "method": {"name": "r²SCAN with spin–orbit coupling", "program": "dft", "known_error": "In our tests on 11 semiconductors with no atom heavier than tellurium, r²SCAN's split-off energies were typically 5% under the measured ones (in Carrier and Wei, arXiv:cond-mat/0403409), while its gaps are usually too narrow, and its spin splittings have had only one test against measurement (Sakano et al., arXiv:1205.3005)."}, "notes": ["The bands, and so the gap, were made self-consistent with spin–orbit coupling, with no atom moved.", "The remaining notes are on the crystal's structure and ground state.", "The gap of a halide in r²SCAN+rVV10 is typically 25 to 35% too narrow, by our tests."], "values": {"r²SCAN_gap_without_the_coupling_eV": 5.21, "r²SCAN_gap_with_the_coupling_eV": 5.21, "valence_top_at": "Γ", "conduction_bottom_at": "Γ", "valence_spin_splitting_meV": 0, "valence_spin_splitting_coefficient_α_eV_Å": "under 0.05", "conduction_spin_splitting_meV": 0, "conduction_spin_splitting_coefficient_α_eV_Å": "under 0.05"}, "structure": {"cell": {"a": 8.83, "b": 12.405, "c": 7.012}, "sites": [["K", "4a", 0.0192, 0.1787, 0], ["K", "4a", 0.1156, 0.4304, 0.4989], ["Zn", "4a", 0.2162, 0.0746, 0.4978], ["Cl", "4a", 0.0362, 0.9205, 0.9932], ["Cl", "4a", 0.1766, 0.6534, 0.7417], ["Cl", "4a", 0.1861, 0.4051, 0.9982], ["Cl", "4a", 0.1785, 0.6542, 0.2541]], "relaxed_in": "r²SCAN+rVV10", "starting_structure": "a calculated one from the Materials Project"}, "ground_state": {"method": "r²SCAN+rVV10", "program": "dft", "energy_above_hull_meV_per_atom": 8, "magnetic_order": "none"}, "notes_on_the_results": {"notes": ["Without the coupling, neither edge is a threefold level that lies clear of the other bands, so no split-off energy is given.", "Spins at the valence edge: the band's two branches lie within 1 meV of each other. Near Γ they have no splitting that is linear in k, or one with a coefficient under 0.05 eV Å.", "Spins at the conduction edge: the band's two branches lie within 1 meV of each other. Near Γ they have no splitting that is linear in k, or one with a coefficient under 0.05 eV Å.", "The remaining notes are on the crystal's structure and ground state.", "The crystal's structure is within 0.1 Å of space group Pnma.", "The crystal lies 8 meV per atom above another structure of this formula, in space group Pna2_1."]}, "run_times": {"this_property": ["r²SCAN single point (28 atoms, 18 k-points): 31 s on 4 vCPUs (AMD EPYC).", "r²SCAN single point (28 atoms, 48 k-points): 22 s on 16 vCPUs (AMD EPYC).", "r²SCAN single point with band energies (28 atoms, 18 k-points, bands at 44 k-points): 42 s on 16 vCPUs (AMD EPYC).", "r²SCAN single point with band energies (28 atoms, 18 k-points, bands at 4 k-points): 40 s on 4 vCPUs (AMD EPYC).", "r²SCAN+SOC single point with band energies (28 atoms, 18 k-points, with a search for the band edges over many further k-points): 4.1 min on 16 vCPUs (AMD EPYC).", "Together these used 87 vCPU-minutes."]}}